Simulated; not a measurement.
{"formula": "CrPd6Sb", "space_group": "P4/mmm", "property": "magnetic ground state among collinear orders", "method": {"name": "r²SCAN", "program": "dft", "known_error": "On metals of V to Ni other than oxides and halides in our tests, it told rightly whether a magnet has a net moment or is an antiferromagnet in 82 of 96, made strong magnets' net moments 14% too large on average, and gave moments to 13 of 22 that have no magnetic order. Its competing phases and elements may have used any of our builds. Put on one zero, their energies agreed within 0.13 meV per atom in nine of ten, but about one magnetic run in fifty ended in another state."}, "notes": ["The moments are spins alone, and a site's is that within a sphere whose radius is about 0.4 of its atom's shortest bond.", "The values with spin–orbit coupling rest on a further run, with no atom moved and the spins started along c. All the others leave it out.", "r²SCAN puts the magnetic metals Cr, Fe and Co too low in energy beside many of their compounds, so one that has been made can seem unstable, most of all where that element is among its competing phases.", "Plain r²SCAN's moments in the antiferromagnetic metals that we tested were about right where the measured ones are large, but 1 to 2 μB too high where those are about 2 μB or less. Plain r²SCAN also gives moments, small or large, to many metals that have no magnetic order."], "caution": "Some of these results are doubtful; see the notes after them.", "structure": {"cell": {"a": 3.981, "c": 7.816}, "sites": [["Cr", "1a", 0, 0, 0], ["Pd", "1c", 0.5, 0.5, 0], ["Pd", "1d", 0.5, 0.5, 0.5], ["Pd", "4i", 0, 0.5, 0.2458], ["Sb", "1b", 0, 0, 0.5]], "relaxed_in": "r²SCAN", "starting_structure": "a calculated one from the Alexandria database"}, "values": {"magnetic_order": "antiferromagnetic", "kind_of_order_is_decided_in_this_method": true, "net_moment_μB_per_formula_unit": 0.0, "site_moments_μB": {"Cr": [3.47, -3.47]}, "with_spin_orbit": {"sizes_of_spin_moments_μB": {"Cr": 3.48}}, "without_it_on_the_same_k_points": {"sizes_of_spin_moments_μB": {"Cr": 3.48}}, "list_of_orders": [{"order": "the ground state's order (spins opposed in all of the Cr–Cr pairs at 3.98 Å and none at 7.82 Å)", "energy_meV_per_magnetic_atom": -48}, {"order": "spins opposed in all of the Cr–Cr pairs at 3.98 Å and all at 7.82 Å", "energy_meV_per_magnetic_atom": -5.5}, {"order": "parallel spins", "energy_meV_per_magnetic_atom": 0}, {"order": "spins opposed in half of the Cr–Cr pairs at 3.98 Å and none at 7.82 Å", "energy_meV_per_magnetic_atom": 27}]}, "ground_state": {"method": "r²SCAN", "program": "dft", "energy_above_hull_meV_per_atom": 27}, "notes_on_the_results": {"notes": ["By their coarse meshes of k-points, the list's energies can be several meV off.", "Spins are opposed in all of the Cr–Cr pairs at 3.98 Å and in none at 5.63 Å. The spins form alternating (110) layers, 2.8 Å apart.", "This is the lowest state found from six collinear starts. The list's distances and energies, per Cr, are from rougher runs with fewer k-points, on the structure relaxed from parallel spins. With the full k-points, and relaxed only where that promised a gain, this state lies 52 meV per Cr below parallel spins. Relaxing this order promised next to no gain, so its structure is the one to which the parallel start relaxed. The list leaves out further states, from +44 up."]}}